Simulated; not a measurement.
{"formula": "Ca3SiP4", "space_group": "Pnma", "property": "refractive index and optical absorption", "method": {"name": "r²SCAN by independent particles, moved to HSE06's gap, without excitons, local fields, phonons or spin–orbit coupling", "program": "dft", "known_error": "In our tests on 54 crystals with direct gaps over 1.2 eV, it missed the refractive index measured below the gap by 3% on average, while Abbe numbers were about a quarter too high, and absorption near the edge was often only half the measured."}, "notes": ["Local fields, which are strong in a molecule or a molecular ion, would lower the index most along its bonds, and can halve the birefringence.", "The onsets share the error of HSE06's gap. In our tests on 150 semiconductors to which it gave 1 to 4 eV, HSE06 missed the measured gap by 0.3 eV on average, and was up to about 1 eV too narrow in ionic ones.", "The remaining notes are on the crystal's structure and ground state.", "The gap in r²SCAN is typically 20 to 30% too narrow, by our tests."], "caution": "Some of these results are doubtful; see the notes after them.", "structure": {"cell": {"a": 7.767, "b": 9.811, "c": 9.167}, "sites": [["Ca", "4c", 0.163, 0.25, 0.0818], ["Ca", "8d", 0.0491, 0.5497, 0.3092], ["Si", "4c", 0.2658, 0.25, 0.5441], ["P", "4c", 0.039, 0.25, 0.3953], ["P", "4c", 0.1952, 0.25, 0.773], ["P", "8d", 0.1275, 0.5436, 0.9622]], "relaxed_in": "r²SCAN", "starting_structure": "a calculated one from the Alexandria database"}, "values": {"refractive_index_at_long_wavelengths": 3.19, "electronic_permittivity": 10.2, "refractive_index_at_589_nm": 4.2, "refractive_index_at_589_nm_by_polarisation": {"along a": 4.03, "along b": 4.77, "along c": 3.73}, "birefringence_at_long_wavelengths": 0.275, "birefringence_at_589_nm": 1.04, "abbe_number": null, "onset_of_direct_absorption_at_1_per_μm_eV": 2.1, "onset_above_band_gap_eV": 0.18, "onset_of_direct_absorption_at_10_per_μm_eV": 2.26, "direct_absorption_at_589_nm_per_μm": 1.2, "efficiency_of_an_ideal_solar_cell_0.5_μm_thick_by_direct_absorption_percent": 18.7}, "ground_state": {"method": "r²SCAN", "program": "dft", "energy_above_hull_meV_per_atom": 99, "magnetic_order": "none"}, "notes_on_the_results": {"notes": ["Every transition is moved up by 0.39 eV, which makes the least direct gap 1.92 eV, as in HSE06. That is also its band gap.", "The transition across r²SCAN's least direct gap, at Γ, is forbidden or nearly so: its Kane energy 2|p|²/m is under 0.01 eV. The first transition at that point whose mean Kane energy is 1 eV or more lies 0.18 eV higher.", "Some polarisation reaches 1 per μm at 2.09 eV, and at 2.26 eV all of them do, a spread of 0.17 eV. By axis, it is first reached at 2.15 eV along a, 2.09 eV along b and 2.26 eV along c.", "Up to 9 eV, the mean ε₂, smoothed by 0.1 eV, has a peak of 15 at 3.7 eV.", "Light of 589 nm lies above the direct gap, so the index there is the real part of a complex one, which we haven't tested and which can change fast with the wavelength. The mean index rises by 0.4671 from 656 to 486 nm, for an Abbe number of 6.9, which doesn't count, since the crystal absorbs at or near those wavelengths.", "Sunlight (AM1.5G) offers 16.5 mA/cm² above the band gap of 1.92 eV, of which a film 500 nm thick on a mirror, with no reflection at its front, absorbs 12.6. With only the radiative loss of a perfect absorber with that gap, a film's efficiency would be 18.7%."]}, "run_times": {"this_property": ["HSE06 single point with band energies (32 atoms, 3×3×3 k-mesh, bands at 7 k-points): 44 s on 32 vCPUs (AMD EPYC).", "r²SCAN single point with independent-particle optics (32 atoms, 36 k-points, 299 bands, k·p interpolation between the k-points): 4.0 min on 4 vCPUs (AMD EPYC).", "r²SCAN single point with independent-particle optics (32 atoms, 36 k-points, 1 k-point for the optics, 113 empty bands): 24 s on 16 vCPUs (AMD EPYC).", "Together these used 46 vCPU-minutes."]}}